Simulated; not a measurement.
{"formula": "Sr11Os4O24", "space_group": "I4_1/a", "property": "Mössbauer parameters", "of": {"nucleus": "189Os"}, "method": {"name": "r²SCAN", "program": "dft", "known_error": "These runs use the DFT code's usual PAW data, as the ground state did."}, "notes": ["The parameters are for atoms at rest. Velocities are for the γ ray of 36.2 keV. The coupling is eQVzz, for the ground level's tabulated quadrupole moment Q of +860 mb (Stone, IAEA, INDC(NDS)-0833, 2021). A site's number counts its element's sites in the structure's order.", "The hyperfine field rests on the calculated magnetic order, leaves out its orbital and dipolar parts, which can be as large, and isn't given as a value. It has hardly been tested at this nucleus, and may be several times off.", "The isomer shift is against a source of ¹⁸⁹Ir, from the density at the nucleus by a straight line that is fitted to the measured shifts of 5 sites. So few sites, none of them in an alloy, make the known error itself unsure, and three of them are complex ions, which we calculated in salts of our own choice. We haven't compared this nucleus's calculated couplings with measured ones.", "Spin–orbit coupling is left out, which can move the gradients at and beside Os. In our tests it moved some heavy elements' by next to nothing, and Bi's in Bi₂Se₃ by over half.", "The gradients are those of the magnetic state, whose order, uneven filling of the orbitals or slight distortion can give a site a gradient or an asymmetry that the structure's symmetry forbids.", "The gradient at Os depends on how its open d shell is filled, which spin–orbit coupling, left out here, can change. In our tests on four salts of Fe with nearly degenerate d orbitals, the splittings were mostly 1.6 to 3 times too large.", "A range runs over a site's atoms, which the magnetic state makes differ.", "The remaining notes are on the crystal's structure and ground state.", "The magnetic orders were compared without spin–orbit coupling, which is strong on Os, and can change which is lowest.", "r²SCAN can choose the wrong magnetic order, or give one to a crystal that really has none."], "caution": "The crystal's structure or ground state is in some doubt; see the notes after the results.", "values": {"sites": {"Os1": {"isomer_shift_mm_per_s": {"from": -1.1, "to": -1.09}, "quadrupole_coupling_mm_per_s": {"from": 7.04, "to": 7.37}, "Vzz_1e21_V_per_m2": {"from": 9.9, "to": 10.4}, "asymmetry": {"from": 0.5, "to": 0.55}, "Vzz_axis": "towards a neighbouring O", "contact_hyperfine_field_T": null}, "Os2": {"isomer_shift_mm_per_s": -1.95, "quadrupole_coupling_mm_per_s": {"from": 15.86, "to": 16.7}, "Vzz_1e21_V_per_m2": {"from": 22.3, "to": 23.4}, "asymmetry": {"from": 0.31, "to": 0.48}, "Vzz_axis": "at 15° to its shortest bond (to O)", "contact_hyperfine_field_T": null}}, "mean_isomer_shift_mm_per_s": -1.52}, "structure": {"origin_choice": 2, "cell": {"a": 11.692, "c": 16.028}, "sites": [["Sr", "4a", 0, 0.25, 0.125], ["Sr", "8e", 0, 0.25, 0.3617], ["Sr", "16f", 0.0239, 0.0366, 0.719], ["Sr", "16f", 0.2049, 0.0127, 0.1373], ["Os", "8c", 0, 0, 0], ["Os", "8d", 0, 0, 0.5], ["O", "16f", 0.013, 0.4758, 0.1175], ["O", "16f", 0.0758, 0.4221, 0.5841], ["O", "16f", 0.0966, 0.1267, 0.476], ["O", "16f", 0.1044, 0.4374, 0.4213], ["O", "16f", 0.1148, 0.1131, 0.9972], ["O", "16f", 0.1214, 0.3828, 0.9814]], "relaxed_in": "r²SCAN", "starting_structure": "a calculated one from the Materials Project"}, "ground_state": {"method": "r²SCAN", "program": "dft", "energy_above_hull_meV_per_atom": 0, "magnetic_order": "antiferromagnetic", "kind_of_order_is_decided_in_this_method": false}, "notes_on_the_results": {"notes": ["At Os1 the calculation gives a contact hyperfine field of size 65.0 T.", "At Os2 the calculation gives a contact hyperfine field of size 32.9 to 34.6 T.", "By Löwdin's projections in the DFT code, Os1's d orbitals hold 5.61 electrons, and dxy + dx²−y² − (dxz + dyz)/2 − dz² is +0.20, with z along the axis of Vzz; Os2's d orbitals hold 5.44 electrons, and dxy + dx²−y² − (dxz + dyz)/2 − dz² is +0.39, with z along the axis of Vzz. These counts move charge from anions to cations, so they compare only between sites with like neighbours, and to about 0.03 electron. A positive imbalance makes Vzz more positive, but uneven p orbitals, which aren't counted, often outweigh it.", "The remaining notes are on the crystal's structure and ground state.", "The magnetic order is undecided, since the lowest states are too close to rank with confidence.", "The ground state's band edges weren't searched for again with spin–orbit coupling, so its gap with that may be too wide.", "Without a U, the gap in r²SCAN of a compound with moments on an open d shell can be several times too narrow."]}, "run_times": {"this_property": ["r²SCAN single point with electric field gradients (78 atoms, 4×4×4 k-mesh, spin-polarised): 11 min on 16 vCPUs (Intel Xeon).", "r²SCAN single point (78 atoms, 4×4×4 k-mesh, spin-polarised): 21 min on 16 vCPUs (Intel Xeon).", "Together these used 8.5 vCPU-hours."]}}